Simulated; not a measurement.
{"formula": "ThNF", "space_group": "R-3m", "property": "Bader charges", "method": {"name": "r²SCAN, with Bader's analysis of the density", "program": "our DFT code", "known_error": "In our tests on over 100 crystals, our DFT code's and VASP's mean charges of an element differed by 0.01 e in the median, and by about 0.3 e at most, in perchlorates, where our DFT code's match a calculation with all the electrons."}, "notes": ["A Bader charge is not an oxidation state: in a salt it's usually smaller, and in an alloy it also counts how the atoms share the space.", "Our own script averages the atoms' charges, and gives any maximum of the density on a bond between two like atoms of a non-metal or metalloid to those atoms.", "The values leave out spin–orbit coupling.", "The remaining notes are on the crystal's structure and ground state.", "The gap in r²SCAN is typically 20 to 30% too narrow, by our tests."], "structure": {"cell": {"a": 4.008, "c": 20.323}, "sites": [["Th", "6c", 0, 0, 0.2387], ["N", "6c", 0, 0, 0.1223], ["F", "6c", 0, 0, 0.3681]], "relaxed_in": "r²SCAN", "starting_structure": "a calculated one from the Materials Project"}, "values": {"mean_charges_e": {"Th": 2.6, "N": -1.76, "F": -0.84}, "mean_basin_volumes_Å3": {"Th": 18.5, "N": 15.7, "F": 13.0}}, "ground_state": {"method": "r²SCAN", "program": "our DFT code", "energy_above_hull_meV_per_atom": 0, "magnetic_order": "none"}, "run_times": {"this_property": ["Our DFT code, r²SCAN single point with Bader charges (6 atoms, 500 k-points): 7 s on 4 vCPUs (AMD EPYC)."]}}